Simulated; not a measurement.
{"formula": "BaCrO4", "space_group": "Pnma", "property": "an insulator's quasiparticle gap, as photoemission measures it", "method": {"name": "G₀W₀, starting from the crystal as relaxed in r²SCAN", "program": "dft", "settings": {"start": "HSE06"}, "as_run": ["G₀W₀ from HSE06, by the DFT code, on the structure that r²SCAN relaxed in the DFT code, with the screening's full dependence on frequency and without spin–orbit coupling or phonons."], "by_quantity": ["band gap, least direct gap: G₀W₀ from HSE06"], "in_general": "One step of many-body perturbation theory corrects a starting functional's band edges for screened exchange and correlation. Excitons, phonons and spin–orbit coupling, which usually lower absorption edges, are left out. Started from r²SCAN it averaged 0.1 eV above 24 simple solids' measured gaps, and started from HSE06 0.3, scattering by 0.2. Those tests extrapolated the basis, where this calculation takes the DFT code's correction for it, and their errors needn't hold where compact d or f levels form a band edge. The DFT code calculates the quasiparticle levels. Our own scripts extrapolate them in k-points, apply the DFT code's correction for the incomplete basis, interpolate the corrections onto the crystal's denser bands, and for heavy atoms may estimate spin–orbit coupling from its effect in r²SCAN."}, "notes": ["G₀W₀ from HSE06, by the DFT code, on the structure that r²SCAN relaxed in the DFT code, with the screening's full dependence on frequency and without spin–orbit coupling or phonons."], "caution": "Some of these results are doubtful; see the notes after them.", "values": {"band_gap_by_G₀W₀_from_HSE06_in_eV": 5.36, "least_direct_gap_by_G₀W₀_from_HSE06_in_eV": 5.38, "excess_of_the_least_direct_gap_over_the_band_gap_by_G₀W₀_from_HSE06_in_eV": 0.03}, "structure": {"cell": {"a": 9.102, "b": 5.534, "c": 7.337}, "sites": [["Ba", "4c", 0.1836, 0.25, 0.1556], ["Cr", "4c", 0.058, 0.25, 0.6939], ["O", "4c", 0.1822, 0.25, 0.5334], ["O", "4c", 0.3907, 0.25, 0.8856], ["O", "8d", 0.0816, 0.0091, 0.8222]], "relaxed_in": "r²SCAN", "starting_structure": "a calculated one from the Materials Project"}, "notes_on_the_results": {"notes": ["Band gap by G₀W₀: 5.36 eV, indirect, from the zone-boundary point k = (0.5, 0, 0.5) to Γ. The least direct gap is 5.38 eV, at Γ. Other k-points, in another valley or along a flat band, lie so near an edge in energy that whether the gap is direct is too close to tell. Taken at face value, the valence band is 0.03 eV lower at Γ than at the zone-boundary point k = (0.5, 0, 0.5), and the conduction band is 0.03 eV higher at a point near k = (0, 0.17, 0.25) than at Γ. Here k is in the reciprocal axes of the conventional cell.", "In HSE06, G₀W₀'s two edge states lie 4.39 eV apart. With bare exact exchange in place of HSE06's exchange and correlation they would lie 14.4 eV apart, so screening takes back 9.0 eV. The quasiparticles' weights Z are 0.77 at the top and 0.78 at the bottom.", "Convergence: 16 k-points, with the screening and the empty bands cut off at 100 eV, give an unconverged 5.82 eV between the final edge states. Extrapolating the mesh, from 8 and 16 points, changes that by −0.01 eV. The DFT code's own correction for the incomplete basis, taken from two further runs on that finer mesh, one without it and one with it and with the program's own choice of bands and screening cutoff, changes those states' separation by −0.45 eV. The numerical error is about ±0.25 eV, mostly from the basis. That error's share from the basis isn't measured for this crystal, but is taken as 40% of the correction, and at least 0.25 eV.", "The compact d levels of Cr converge very slowly with the basis in GW, so where they form a band edge, the gap rests on the DFT code's correction for that basis, and may be off by a few tenths of an eV. But its accuracy isn't established for Cr, where the error may be larger. Spin–orbit coupling changes r²SCAN's gap by under 0.02 eV."], "on_the_method": {"caveats": ["The compact d levels of Cr converge very slowly with the basis in GW, so where they form a band edge, the gap rests on the DFT code's correction for that basis, and may be off by a few tenths of an eV. But its accuracy isn't established for Cr, where the error may be larger.", "The numerical error is about ±0.25 eV, mostly from the basis. That error's share from the basis isn't measured for this crystal, but is taken as 40% of the correction, and at least 0.25 eV."], "uncertainty_of_the_calculation": {"band gap": "0.25 eV"}}}, "run_times": {"this_calculation": ["G₀W₀@HSE06 quasiparticle energies with their ground state, 2 runs (24 atoms, 935 bands, 100 eV screening cutoff): 5.8 min (8 k-points) and 14 min (16 k-points) on 16 vCPUs (AMD EPYC).", "G₀W₀@HSE06 quasiparticle energies without the basis correction, with their ground state (24 atoms, 16 k-points, 935 bands, 100 eV screening cutoff): 2.8 min on 16 vCPUs (Intel Xeon).", "G₀W₀@HSE06 quasiparticle energies with the basis correction, with their ground state (24 atoms, 16 k-points, 601 bands, 101 eV screening cutoff): 2.6 min on 16 vCPUs (Intel Xeon).", "r²SCAN single point with band energies, 2 runs (24 atoms, 24 k-points): 22 s (bands at 1 k-point) and 27 s (bands at 2 k-points) on 4 vCPUs (Intel Xeon).", "r²SCAN+SOC single point with band energies (24 atoms, 24 k-points, with a search for the band edges over many further k-points): 7.4 min on 16 vCPUs (AMD EPYC).", "Together these used 8.9 vCPU-hours."]}}